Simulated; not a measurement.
{"formula": "BaMgF4", "space_group": "Cmc2_1", "property": "infrared spectrum", "method": {"name": "r²SCAN, from the harmonic vibrations at Γ and the Born charges", "program": "our DFT code", "known_error": "In our tests of r²SCAN on 200 measured infrared and Raman lines of 41 crystals, half of the frequencies were within 1.6% and nine in ten within 7%, soft ones worst, but no intensity was compared with a measurement."}, "notes": ["By symmetry, the optical modes are 6A2, seen in Raman spectra alone; and 11A1 + 5B1 + 11B2, seen in both Raman and infrared spectra.", "Only a few kinds of bond are examined in naming a mode's motion, so it may also stretch others.", "The lines are at their harmonic, transverse frequencies. Stability away from Γ wasn't calculated. Intensities are areas, averaged over directions and for a mole of the formula as it's written. A relative one has the largest as 100, and is null where symmetry forbids the line. Brackets give the direction of the field that is absorbed. Only the main shares of the kinetic energy are given.", "The remaining notes are on the crystal's structure and ground state.", "The gap of a halide in r²SCAN is typically 25 to 35% too narrow, by our tests."], "caution": "Some of these results are doubtful; see the notes after them.", "values": {"infrared_active_lines": 27, "strongest_line_cm-1": 260, "its_intensity_km_per_mol": 189, "total_intensity_km_per_mol": 1474, "highest_polar_longitudinal_frequency_cm-1": 568, "lines": [{"frequency_cm-1": 55, "symmetry": "B2 (∥ b)", "relative_intensity": 27, "raman_active": true, "kinetic_energy": "Ba 58%, F 38%"}, {"frequency_cm-1": 78, "symmetry": "A1 (∥ c)", "relative_intensity": 7, "raman_active": true, "kinetic_energy": "Ba 82%"}, {"frequency_cm-1": 84, "symmetry": "A2", "relative_intensity": null, "raman_active": true, "kinetic_energy": "Ba 88%"}, {"frequency_cm-1": 95, "symmetry": "A1 (∥ c)", "relative_intensity": 4, "raman_active": true, "kinetic_energy": "F 75%, Ba 20%"}, {"frequency_cm-1": 108, "symmetry": "B2 (∥ b)", "relative_intensity": 19, "raman_active": true, "kinetic_energy": "F 48%, Ba 43%"}, {"frequency_cm-1": 135, "symmetry": "B1 (∥ a)", "relative_intensity": 33, "raman_active": true, "kinetic_energy": "F 53%, Ba 31%, Mg 15%"}, {"frequency_cm-1": 158, "symmetry": "B2 (∥ b)", "relative_intensity": 10, "raman_active": true, "kinetic_energy": "F 69%, Ba 29%"}, {"frequency_cm-1": 158, "symmetry": "A1 (∥ c)", "relative_intensity": 54, "raman_active": true, "kinetic_energy": "F 65%, Ba 26%"}, {"frequency_cm-1": 174, "symmetry": "A1 (∥ c)", "relative_intensity": 12, "raman_active": true, "kinetic_energy": "F 95%"}, {"frequency_cm-1": 188, "symmetry": "A2", "relative_intensity": null, "raman_active": true, "kinetic_energy": "F 53%, Mg 41%"}, {"frequency_cm-1": 193, "symmetry": "B2 (∥ b)", "relative_intensity": 0, "raman_active": true, "kinetic_energy": "F 93%"}, {"frequency_cm-1": 202, "symmetry": "A2", "relative_intensity": null, "raman_active": true, "kinetic_energy": "F 85%"}, {"frequency_cm-1": 204, "symmetry": "B2 (∥ b)", "relative_intensity": 3, "raman_active": true, "kinetic_energy": "F 90%"}, {"frequency_cm-1": 207, "symmetry": "A1 (∥ c)", "relative_intensity": 9, "raman_active": true, "kinetic_energy": "F 92%"}, {"frequency_cm-1": 215, "symmetry": "B1 (∥ a)", "relative_intensity": 25, "raman_active": true, "kinetic_energy": "F 88%"}, {"frequency_cm-1": 226, "symmetry": "A2", "relative_intensity": null, "raman_active": true, "kinetic_energy": "F 92%"}, {"frequency_cm-1": 257, "symmetry": "A1 (∥ c)", "relative_intensity": 0, "raman_active": true, "kinetic_energy": "F 87%"}, {"frequency_cm-1": 260, "symmetry": "B1 (∥ a)", "relative_intensity": 100, "raman_active": true, "kinetic_energy": "F 54%, Mg 46%"}, {"frequency_cm-1": 270, "symmetry": "B1 (∥ a)", "relative_intensity": 86, "raman_active": true, "kinetic_energy": "F 83%, Mg 16%"}, {"frequency_cm-1": 276, "symmetry": "A2", "relative_intensity": null, "raman_active": true, "kinetic_energy": "F 76%, Mg 21%"}, {"frequency_cm-1": 296, "symmetry": "B2 (∥ b)", "relative_intensity": 15, "raman_active": true, "kinetic_energy": "F 86%"}, {"frequency_cm-1": 303, "symmetry": "B2 (∥ b)", "relative_intensity": 16, "raman_active": true, "kinetic_energy": "F 82%, Mg 17%"}, {"frequency_cm-1": 307, "symmetry": "A1 (∥ c)", "relative_intensity": 14, "raman_active": true, "kinetic_energy": "F 86%"}, {"frequency_cm-1": 334, "symmetry": "A1 (∥ c)", "relative_intensity": 13, "raman_active": true, "kinetic_energy": "F 79%, Mg 20%"}, {"frequency_cm-1": 357, "symmetry": "A1 (∥ c)", "relative_intensity": 54, "raman_active": true, "kinetic_energy": "F 71%, Mg 28%"}, {"frequency_cm-1": 358, "symmetry": "A2", "relative_intensity": null, "raman_active": true, "kinetic_energy": "F 84%, Mg 16%", "motion": "stretches Mg–F"}, {"frequency_cm-1": 359, "symmetry": "B2 (∥ b)", "relative_intensity": 35, "raman_active": true, "kinetic_energy": "F 87%"}, {"frequency_cm-1": 369, "symmetry": "B1 (∥ a)", "relative_intensity": 29, "raman_active": true, "kinetic_energy": "F 90%", "motion": "stretches Mg–F"}, {"frequency_cm-1": 431, "symmetry": "B2 (∥ b)", "relative_intensity": 40, "raman_active": true, "kinetic_energy": "F 78%, Mg 22%", "motion": "stretches Mg–F"}, {"frequency_cm-1": 467, "symmetry": "B2 (∥ b)", "relative_intensity": 1, "raman_active": true, "kinetic_energy": "Mg 68%, F 32%", "motion": "stretches Mg–F"}, {"frequency_cm-1": 485, "symmetry": "A1 (∥ c)", "relative_intensity": 60, "raman_active": true, "kinetic_energy": "Mg 50%, F 49%", "motion": "stretches Mg–F"}, {"frequency_cm-1": 510, "symmetry": "A1 (∥ c)", "relative_intensity": 41, "raman_active": true, "kinetic_energy": "F 54%, Mg 46%", "motion": "stretches Mg–F"}, {"frequency_cm-1": 515, "symmetry": "B2 (∥ b)", "relative_intensity": 68, "raman_active": true, "kinetic_energy": "F 66%, Mg 34%", "motion": "stretches Mg–F"}]}, "structure": {"cell": {"a": 4.124, "b": 14.477, "c": 5.819}, "sites": [["Ba", "4a", 0, 0.148, 0], ["Mg", "4a", 0, 0.4141, 0.0366], ["F", "4a", 0, 0.079, 0.5453], ["F", "4a", 0, 0.3039, 0.2337], ["F", "4a", 0, 0.333, 0.772], ["F", "4a", 0, 0.4753, 0.3462]], "relaxed_in": "r²SCAN", "starting_structure": "a measured one from the Crystallography Open Database"}, "ground_state": {"method": "r²SCAN", "program": "our DFT code", "energy_above_hull_meV_per_atom": 4, "magnetic_order": "none"}, "repeats": [{"of": "the infrared spectrum", "report": ["Where the record gives no value, any figure that this repeat has for it isn't a value either.", "The force constants were calculated again, by displacements in VASP with r²SCAN, on the first calculation's structure, with no atom relaxed again. The highest mode lies at 515 cm⁻¹. The line at 260 cm⁻¹ moves to 260. The strengths rest on Born charges from finite fields in VASP with r²SCAN. The strongest line, at 260 cm⁻¹ and of symmetry B1, has 205 km/mol for each formula unit. All the infrared modes together have 1478, or 17.02 km/mol for each Å³. The strongest has 14% of the whole spectrum's strength."]}], "notes_on_the_results": {"notes": ["The second strongest line, at 270 cm⁻¹, is 86% as strong as the strongest, so a small error could make them change places.", "The Born charges, as means over directions and each element's atoms, are 2.62 for Ba, 2.01 for Mg and −1.16 for F."]}, "run_times": {"this_property": ["Our DFT code, r²SCAN DFPT Γ-point phonons, permittivity and Born charges with their ground state (12 atoms, 48 k-points, further k-points of its own for the field's response): 18 s on 16 vCPUs (AMD EPYC)."]}}